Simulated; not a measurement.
{"property": "adsorption energy beyond DFT", "adsorbate": "Cl", "adsorbate_name": "chlorine atom", "adsorbate_formula": "Cl", "surface": "Ru(0001), with a quarter layer of O in hcp hollows (2×2)", "series": ["Adsorption of single atoms on Ru(0001), with a quarter layer of O in hcp hollows (2×2), changing the element", "Adsorption of Cl on metals with adsorbed O, changing the metal, with its usual cover of O", "Adsorption of Cl on the metals, nitrides and oxides that meet in selective deposition, changing the surface", "Adsorption of Cl on Ru(0001), changing how the surface is ended"], "definition": "The energy of the slab with one adsorbate, less those of the relaxed clean slab and the free adsorbate, so that a negative one means binding. It has no zero-point, thermal or spin–orbit term.", "slab": "The slab was cut from the bulk crystal, with 4 atomic layers. The lowest 2 are held at the bulk's places. Its cell has 64 Ru and 4 O, and one adsorbate on one side, which is 0.99 per nm².", "structures": "A value beyond DFT is from single points on r²SCAN+rVV10's lattice and structures, and not at its own minimum. The structure with the adsorbate is the lowest found in which it stays whole, from poses that learned potentials proposed. It is bonded to 3 Ru of the surface, in a hollow with no atom of the next layer beneath it.", "methods": {"RPA": "Exact exchange and the RPA's correlation on PBEsol's orbitals, with PAW, cutoffs of 570 eV for the orbitals and 200 eV for the response, and the DFT code's own corrections for that cutoff and for the mesh. It takes the whole slab, without spin, in a cell 22 Å high, with a shifted 2×2 mesh, and the free adsorbate in a box, spin-polarised, with 1 unpaired electron. The slab has Fermi–Dirac smearing of 0.1 eV.", "the functionals": "Plane-wave PAW DFT, with a dipole correction and Gaussian smearing of 0.2 eV, extrapolated to none. r²SCAN+rVV10 relaxed the slabs at a cutoff of 570 eV with a shifted 2×2 mesh, and their energies are single points with a shifted 3×3 mesh. rev-vdW-DF2, vdW-DF2 and RPBE each relaxed the lowest structure and its references again, with no search of its own (so a looser form may be lower in it) and with the slab scaled to its own lattice, at 510 eV (570 for vdW-DF2). The free adsorbate is in a box, at Γ with 0.01 eV of smearing. The DFT code's cutoffs are the middle of a smooth edge, and its single points have its search for lower electronic states. The slab's runs have no spin, and that with the adsorbate was tested for a magnetic state."}, "known_errors": {"beyond DFT": "This sort of face and adsorbate is unchecked against measurements. Against 14 measured energies of H, O, I, CH₃, CO and NO on late transition metals, RPA erred by 0.12 eV (6%) on average, which met our marks; r²SCAN+rVV10 erred by 0.54 eV (27%) in the same cases. In tests of convergence alone, a finer mesh or a higher response cutoff moved the RPA by 0.01 eV (1%) on average.", "the functionals": "This sort of face wasn't checked against measurements. On others r²SCAN+rVV10 mostly bound small adsorbates too strongly, with mean errors of 23% for atoms, radicals and CO on bare metals, 31% for other molecules there and 41% on bare conducting compounds. Against the RPA on its own structures, on Cu, Ru, Mo and TiN, r²SCAN+rVV10 bound molecules more strongly by 0.42 eV on average (44%, in 38 cases), and atoms and radicals by 0.45 eV (12%, in 17). rev-vdW-DF2 did so by 21% and 13%. In 70 random cases, two searches that were at least as thorough as this one differed by over 0.05 eV in five (by up to 1.2 eV, or about 50%), and in a sixth only one of them found a minimum with the molecule whole. So a lower structure is missed in a few per cent or more. In 25 cases, 1.3 to 2 times the area moved the energy by 0.02 eV on average (1%), and 0.19 at most. On ten metallic faces two more held layers moved CO's and O's energies by 0.06 eV on average (2%), and by 0.13 at most."}, "adsorption_energy_eV": {"RPA": -2.94, "r²SCAN+rVV10": -3.59, "rev-vdW-DF2": -3.46, "vdW-DF2": -2.84, "RPBE": -2.88}, "agreement": "All the methods agree on the sign.", "structure": {"about": "In Å, from the slab's nearest atom, with z along the outward normal.", "cell_ang": [[10.788, 0.0, 0.0], [-5.394, 9.343, 0.0], [0.0, 0.0, 24.0]], "adsorbate": ["Cl 0.01 1.50 1.97"], "nearest_atoms_of_the_slab": ["Ru 0.00 0.00 0.00", "Ru 1.31 2.26 0.00", "Ru -1.30 2.26 0.00", "O 0.01 -1.68 1.11", "O 2.76 3.09 1.11", "O -2.75 3.10 1.12", "Ru 2.72 -0.06 -0.11", "Ru -2.72 -0.06 -0.11", "Ru 0.00 4.65 -0.11", "Ru 1.33 0.74 -2.10"]}, "run_times": ["the RPA on PBEsol's orbitals, in the DFT code, 2 runs (68 to 69 atoms): 154 to 160 s each on one H200.", "the RPA on PBEsol's orbitals, for the free adsorbate, in the DFT code (1 atoms): 16 s on one H200."]}